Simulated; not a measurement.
{"material": "amorphous Mg₀.₇Y₀.₃O₁.₁₅ on Si", "family": "amorphous insulators on silicon, germanium and other cubic channels", "design": {"channel": "Si", "host": "Mg", "guest": "Y", "share": 0.3, "nitrogen": 0}, "what": "one periodic stack of amorphous Mg₀.₇Y₀.₃O₁.₁₅ and Si(001), with two interfaces", "formula": "Mg42Y18O85Si88", "method": "A stack is periodic, with two abrupt interfaces on Si(001), and has no native oxide, interlayer, hydrogen or fixed charge. The insulator has just enough extra anions to take the electrons of the faces' cut bonds. The insulator was melted and quenched between the faces by the learned potential PET-MAD, with every mass set to 25 u, under restraints that keep the channel whole, its back bonds free of anions, the anions apart and the film unpolarised. Then r²SCAN relaxed it for up to about eight steps at one k-point, with the channel's inner planes held, and lined up the two sides by the potentials at their atoms. The insulator's edges are medians over 6 cells of the glass alone, which PET-MAD quenched and r²SCAN relaxed. They are from PBE0 with 1/ε∞ of exact exchange, in one snapshot of PET-MAD's zero-point and 300 K vibrations. The channel's edges are HSE06's at r²SCAN's lattice, with the valence edge raised as spin–orbit coupling raises r²SCAN's. The code is our DFT code, but for the channel's lattice and spin–orbit shift and the glass's ε∞, which are VASP's.", "check_against_measurements": {"summary": "This method failed its check, against internal photoemission from one group on 12 channels and photoemission from seven groups on silicon. Between channels, a change in the insulator's conduction edge over the channel's valence edge was 0.68 eV off (root mean square), where 0.5 was allowed and predicting no change gives 0.70. A change of insulator was 0.69 eV off for electrons, against 0.64, and 0.87 for holes, against 0.92. Without silica, both were about twice as far off as predicting no change. Against internal photoemission, the conduction edges of insulators other than silica lay 0.5 eV too low on silicon, on average, and 0.5 eV too high on germanium. Barriers for holes were 0.7 eV too high on average, and Al₂O₃'s and HfO₂'s on silicon 0.9 to 2.3 eV too high. Nine of the alloy channels weren't compared, SiGe among them. The channel's gap, which the barrier for electrons subtracts, is unchecked, as are the density, the permittivity and the bonds.", "properties": {}}, "caveats": ["The potential feels no long-range field, and it sets where the ions near the interface end up, and so the interface's dipole. Melting eight pairs again in r²SCAN moved their mean barriers by up to 0.7 eV, and the standard errors leave that out.", "A stack has a gap if r²SCAN gives it over 0.3 eV at its one k-point. The others are averaged in, and the mean is unsound if they are the majority.", "By our own rule, a cell is partly crystallised if its cations' strongest Bragg peak is over half a perfect crystal's. Glassy ones have 0.15 to 0.4 of it, and some lie between.", "The hybrid's gaps of these glasses can miss those of real films by about 2 eV either way. Silica's is 9.9 eV against a measured 8.9 (Afanas'ev and Stesmans, 2000)."], "against_photoemission": "This very pair wasn't compared. In the check's MgO on Si, the insulator's conduction edge over the channel's valence edge is 0.80 eV below one group's measured value, and the barrier for holes is 0.31 eV above what follows from that group's gap of the insulator. This design may miss by another amount.", "this_stack": {"electron_barrier_ev": 1.999, "hole_barrier_ev": 2.558, "r2scan_gap_at_one_k_point_ev": 1.213}, "mean_of_all_stacks": {"electron_barrier_ev": 1.595, "hole_barrier_ev": 2.962, "percent_with_a_gap": 100.0}, "partly_crystallised": false, "strongest_bragg_peak_of_the_cations": 0.193, "mean_atom_of_the_channel_faces": {"bonds_to_insulator_anions": 2.0, "bonds_to_insulator_cations": 0.062, "bonds_along_the_face": 0.0, "share_with_under_four_bonds": 0.0}, "largest_force_left_ev_angstrom": 0.097, "quench_ps": 13.8, "structure_from_learned_potential": {"lattice_angstrom": [[10.88, 0.0, 0.0], [0.0, 10.88, 0.0], [0.0, 0.0, 31.129]], "sites_fractional": [["Si", 0.9957, 0.9914, 0.4365], ["Si", 0.3013, 0.2655, 0.4374], ["Si", 0.9908, 0.4715, 0.4364], ["Si", 0.2569, 0.7786, 0.4397], ["Si", 0.4801, 0.9681, 0.4431], ["Si", 0.7639, 0.2819, 0.4399], ["Si", 0.4992, 0.4884, 0.4384], ["Si", 0.7934, 0.7717, 0.4317], ["Si", 0.1367, 0.3633, 0.3964], ["Si", 0.3904, 0.1169, 0.3934], ["Si", 0.1317, 0.8853, 0.391], ["Si", 0.3675, 0.6229, 0.3986], ["Si", 0.6335, 0.3845, 0.3918], ["Si", 0.8717, 0.1302, 0.3975], ["Si", 0.6298, 0.8742, 0.3971], ["Si", 0.8919, 0.6212, 0.3909], ["Si", 0.0023, 0.2467, 0.3515], ["Si", 0.2562, 0.0072, 0.3483], ["Si", 0.009, 0.7539, 0.3484], ["Si", 0.2488, 0.4995, 0.3514], ["Si", 0.5078, 0.2518, 0.3498], ["Si", 0.7492, 0.0037, 0.3517], ["Si", 0.4993, 0.7474, 0.3529], ["Si", 0.7554, 0.5066, 0.3482], ["Si", 0.125, 0.125, 0.3058], ["Si", 0.375, 0.375, 0.3058], ["Si", 0.125, 0.625, 0.3058], ["Si", 0.375, 0.875, 0.3058], ["Si", 0.625, 0.125, 0.3058], ["Si", 0.875, 0.375, 0.3058], ["Si", 0.625, 0.625, 0.3058], ["Si", 0.875, 0.875, 0.3058], ["Si", 0.0, 0.0, 0.2621], ["Si", 0.25, 0.25, 0.2621], ["Si", 0.0, 0.5, 0.2621], ["Si", 0.25, 0.75, 0.2621], ["Si", 0.5, 0.0, 0.2621], ["Si", 0.75, 0.25, 0.2621], ["Si", 0.5, 0.5, 0.2621], ["Si", 0.75, 0.75, 0.2621], ["Si", 0.125, 0.375, 0.2184], ["Si", 0.375, 0.125, 0.2184], ["Si", 0.125, 0.875, 0.2184], ["Si", 0.375, 0.625, 0.2184], ["Si", 0.625, 0.375, 0.2184], ["Si", 0.875, 0.125, 0.2184], ["Si", 0.625, 0.875, 0.2184], ["Si", 0.875, 0.625, 0.2184], ["Si", 0.0, 0.25, 0.1747], ["Si", 0.25, 0.0, 0.1747], ["Si", 0.0, 0.75, 0.1747], ["Si", 0.25, 0.5, 0.1747], ["Si", 0.5, 0.25, 0.1747], ["Si", 0.75, 0.0, 0.1747], ["Si", 0.5, 0.75, 0.1747], ["Si", 0.75, 0.5, 0.1747], ["Si", 0.125, 0.125, 0.1311], ["Si", 0.375, 0.375, 0.1311], ["Si", 0.125, 0.625, 0.1311], ["Si", 0.375, 0.875, 0.1311], ["Si", 0.625, 0.125, 0.1311], ["Si", 0.875, 0.375, 0.1311], ["Si", 0.625, 0.625, 0.1311], ["Si", 0.875, 0.875, 0.1311], ["Si", 0.0011, 0.0014, 0.0842], ["Si", 0.242, 0.257, 0.0869], ["Si", 0.9924, 0.5057, 0.0862], ["Si", 0.2487, 0.751, 0.0864], ["Si", 0.5001, 0.9998, 0.0902], ["Si", 0.7567, 0.244, 0.0876], ["Si", 0.4946, 0.5048, 0.0858], ["Si", 0.7499, 0.7481, 0.0866], ["Si", 0.1147, 0.3827, 0.0415], ["Si", 0.3753, 0.1279, 0.0495], ["Si", 0.1327, 0.8796, 0.0403], ["Si", 0.3603, 0.6233, 0.0391], ["Si", 0.6318, 0.3766, 0.0487], ["Si", 0.8729, 0.1194, 0.0374], ["Si", 0.6205, 0.8738, 0.0462], ["Si", 0.8677, 0.628, 0.0385], ["Si", 0.9759, 0.2741, 0.9965], ["Si", 0.2873, 0.9939, 0.0003], ["Si", 0.0105, 0.7479, 0.9978], ["Si", 0.207, 0.5264, 0.9929], ["Si", 0.5203, 0.2351, 0.0103], ["Si", 0.7125, 0.0127, 0.9976], ["Si", 0.4777, 0.7698, 0.0028], ["Si", 0.7562, 0.4714, 0.9974], ["Mg", 0.4243, 0.5112, 0.597], ["O", 0.7345, 0.4036, 0.7677], ["O", 0.5384, 0.7284, 0.958], ["O", 0.5665, 0.7919, 0.5412], ["Y", 0.9556, 0.7169, 0.6056], ["Mg", 0.2972, 0.5833, 0.7503], ["O", 0.473, 0.3653, 0.7936], ["O", 0.822, 0.6678, 0.8995], ["Mg", 0.8354, 0.564, 0.8471], ["O", 0.9592, 0.8137, 0.9548], ["Mg", 0.1062, 0.1924, 0.6913], ["O", 0.9765, 0.4703, 0.8868], ["Mg", 0.2802, 0.4405, 0.6718], ["O", 0.4348, 0.6276, 0.8601], ["O", 0.5735, 0.2635, 0.7081], ["O", 0.216, 0.5549, 0.806], ["Y", 0.7833, 0.1784, 0.6867], ["O", 0.3274, 0.8525, 0.8204], ["O", 0.0524, 0.5962, 0.559], ["O", 0.0998, 0.7457, 0.8712], ["Mg", 0.4574, 0.6948, 0.5066], ["Y", 0.3639, 0.4449, 0.8452], ["Mg", 0.2018, 0.718, 0.6762], ["Mg", 0.8287, 0.3729, 0.9089], ["Y", 0.5267, 0.2301, 0.6372], ["O", 0.7227, 0.2848, 0.6246], ["Y", 0.236, 0.2302, 0.6015], ["O", 0.1398, 0.0462, 0.871], ["O", 0.5872, 0.5673, 0.6151], ["O", 0.4547, 0.034, 0.7337], ["O", 0.1929, 0.3414, 0.862], ["O", 0.6143, 0.1252, 0.9956], ["O", 0.1113, 0.0503, 0.7305], ["O", 0.38, 0.3609, 0.6221], ["O", 0.2594, 0.277, 0.6995], ["Mg", 0.1974, 0.5262, 0.5284], ["O", 0.3935, 0.8921, 0.9826], ["O", 0.882, 0.7247, 0.7342], ["Mg", 0.3089, 0.9958, 0.8542], ["O", 0.7702, 0.7118, 0.479], ["Y", 0.4933, 0.9828, 0.567], ["O", 0.8762, 0.3813, 0.4534], ["O", 0.7309, 0.2213, 0.9042], ["O", 0.4195, 0.7276, 0.7505], ["O", 0.5317, 0.1926, 0.5591], ["Y", 0.6213, 0.6309, 0.901], ["Mg", 0.1745, 0.9224, 0.5286], ["O", 0.6811, 0.4798, 0.9522], ["O", 0.3096, 0.8854, 0.57], ["Y", 0.9879, 0.0415, 0.5911], ["Y", 0.4884, 0.6704, 0.6849], ["Mg", 0.0435, 0.6395, 0.7538], ["O", 0.3232, 0.8639, 0.6784], ["O", 0.6265, 0.1675, 0.8158], ["O", 0.8114, 0.0516, 0.7455], ["O", 0.1003, 0.6335, 0.9776], ["O", 0.2878, 0.1984, 0.4831], ["Mg", 0.2435, 0.9582, 0.6292], ["O", 0.6604, 0.589, 0.7116], ["Y", 0.9942, 0.9048, 0.7052], ["Y", 0.3927, 0.2274, 0.7437], ["O", 0.3557, 0.6037, 0.5475], ["Mg", 0.4718, 0.9706, 0.6716], ["O", 0.3912, 0.079, 0.6247], ["O", 0.5104, 0.031, 0.4888], ["O", 0.7846, 0.7818, 0.6395], ["Y", 0.6878, 0.0498, 0.8702], ["O", 0.8705, 0.377, 0.9799], ["Mg", 0.7985, 0.6582, 0.6822], ["Mg", 0.1127, 0.3797, 0.9152], ["Mg", 0.3717, 0.741, 0.5949], ["O", 0.159, 0.3523, 0.5421], ["O", 0.8021, 0.6971, 0.5566], ["Mg", 0.002, 0.6556, 0.9117], ["O", 0.1679, 0.0824, 0.5575], ["O", 0.4155, 0.3648, 0.4536], ["O", 0.707, 0.9577, 0.9488], ["Mg", 0.7325, 0.9498, 0.6317], ["Y", 0.7363, 0.2219, 0.5531], ["O", 0.9436, 0.5254, 0.7918], ["Mg", 0.8102, 0.8391, 0.9155], ["Mg", 0.5952, 0.3336, 0.9195], ["O", 0.2544, 0.0755, 0.9576], ["O", 0.6969, 0.4519, 0.8678], ["O", 0.7287, 0.9959, 0.5676], ["O", 0.4522, 0.3031, 0.8832], ["Y", 0.5212, 0.7701, 0.8133], ["O", 0.0813, 0.8237, 0.6457], ["O", 0.1796, 0.7694, 0.4847], ["O", 0.9003, 0.8738, 0.4511], ["Y", 0.9817, 0.7119, 0.5055], ["Mg", 0.1218, 0.191, 0.5118], ["Mg", 0.5207, 0.9003, 0.928], ["O", 0.1461, 0.7756, 0.7345], ["O", 0.5567, 0.5562, 0.4807], ["Mg", 0.0986, 0.0828, 0.9287], ["Mg", 0.7331, 0.4633, 0.6146], ["Mg", 0.4865, 0.2115, 0.4981], ["O", 0.8882, 0.5373, 0.6426], ["O", 0.8844, 0.0297, 0.6537], ["Mg", 0.0359, 0.9044, 0.852], ["O", 0.0072, 0.8617, 0.5522], ["O", 0.0353, 0.238, 0.9491], ["Mg", 0.7349, 0.8489, 0.5288], ["Mg", 0.7719, 0.5816, 0.7628], ["O", 0.9386, 0.2081, 0.5555], ["O", 0.6813, 0.2443, 0.4815], ["O", 0.4556, 0.046, 0.8902], ["O", 0.4718, 0.2894, 0.9656], ["Mg", 0.977, 0.0941, 0.7726], ["O", 0.0137, 0.2542, 0.8012], ["Y", 0.988, 0.4027, 0.5749], ["O", 0.1032, 0.3633, 0.6311], ["O", 0.1425, 0.5471, 0.7057], ["O", 0.5262, 0.8329, 0.6272], ["Mg", 0.0724, 0.4422, 0.8278], ["O", 0.0662, 0.0415, 0.4779], ["O", 0.3155, 0.1314, 0.8083], ["O", 0.0587, 0.5373, 0.4764], ["O", 0.2369, 0.4597, 0.9485], ["O", 0.78, 0.4301, 0.5532], ["O", 0.9489, 0.2953, 0.7074], ["O", 0.6344, 0.9271, 0.8005], ["Mg", 0.4631, 0.1838, 0.8378], ["Mg", 0.6504, 0.7268, 0.5976], ["O", 0.998, 0.9233, 0.7916], ["Mg", 0.906, 0.3546, 0.7658], ["O", 0.857, 0.9381, 0.8648], ["Mg", 0.5785, 0.4306, 0.7333], ["Mg", 0.7157, 0.5689, 0.5186], ["Mg", 0.0143, 0.4424, 0.6766], ["Y", 0.8144, 0.8535, 0.7946], ["Y", 0.2872, 0.9118, 0.7496], ["Mg", 0.1566, 0.1909, 0.8312], ["Mg", 0.6496, 0.3464, 0.8184], ["Mg", 0.2503, 0.7038, 0.8433], ["O", 0.7174, 0.675, 0.8121], ["O", 0.3281, 0.6217, 0.6403], ["O", 0.6139, 0.8288, 0.8819], ["O", 0.4135, 0.4955, 0.7128], ["O", 0.6273, 0.0599, 0.6613], ["O", 0.3889, 0.8469, 0.4568], ["Mg", 0.3842, 0.1839, 0.9262], ["O", 0.1268, 0.0954, 0.639], ["Mg", 0.6258, 0.0636, 0.7616]]}, "structure_after_r2scan": {"lattice_angstrom": [[10.88, 0.0, 0.0], [0.0, 10.88, 0.0], [0.0, 0.0, 31.129]], "sites_fractional": [["Si", 0.9921, 0.9913, 0.4356], ["Si", 0.2978, 0.2653, 0.4375], ["Si", 0.9883, 0.4723, 0.4363], ["Si", 0.2536, 0.7802, 0.4391], ["Si", 0.4785, 0.9689, 0.4425], ["Si", 0.7612, 0.2829, 0.4395], ["Si", 0.495, 0.4889, 0.4382], ["Si", 0.7905, 0.7708, 0.4314], ["Si", 0.1342, 0.364, 0.3963], ["Si", 0.3877, 0.1176, 0.3933], ["Si", 0.1293, 0.8863, 0.3904], ["Si", 0.3643, 0.6235, 0.3985], ["Si", 0.6307, 0.3859, 0.3918], ["Si", 0.8685, 0.1305, 0.3972], ["Si", 0.6279, 0.8743, 0.3967], ["Si", 0.8895, 0.621, 0.3907], ["Si", 0.0009, 0.2463, 0.3513], ["Si", 0.2555, 0.0068, 0.3479], ["Si", 0.0078, 0.753, 0.3482], ["Si", 0.2478, 0.4987, 0.3511], ["Si", 0.5067, 0.2513, 0.3497], ["Si", 0.7484, 0.003, 0.3512], ["Si", 0.4979, 0.747, 0.3527], ["Si", 0.7543, 0.5057, 0.3479], ["Si", 0.125, 0.125, 0.3058], ["Si", 0.375, 0.375, 0.3058], ["Si", 0.125, 0.625, 0.3058], ["Si", 0.375, 0.875, 0.3058], ["Si", 0.625, 0.125, 0.3058], ["Si", 0.875, 0.375, 0.3058], ["Si", 0.625, 0.625, 0.3058], ["Si", 0.875, 0.875, 0.3058], ["Si", 0.0, 0.0, 0.2621], ["Si", 0.25, 0.25, 0.2621], ["Si", 0.0, 0.5, 0.2621], ["Si", 0.25, 0.75, 0.2621], ["Si", 0.5, 0.0, 0.2621], ["Si", 0.75, 0.25, 0.2621], ["Si", 0.5, 0.5, 0.2621], ["Si", 0.75, 0.75, 0.2621], ["Si", 0.125, 0.375, 0.2184], ["Si", 0.375, 0.125, 0.2184], ["Si", 0.125, 0.875, 0.2184], ["Si", 0.375, 0.625, 0.2184], ["Si", 0.625, 0.375, 0.2184], ["Si", 0.875, 0.125, 0.2184], ["Si", 0.625, 0.875, 0.2184], ["Si", 0.875, 0.625, 0.2184], ["Si", 0.0, 0.25, 0.1747], ["Si", 0.25, 0.0, 0.1747], ["Si", 0.0, 0.75, 0.1747], ["Si", 0.25, 0.5, 0.1747], ["Si", 0.5, 0.25, 0.1747], ["Si", 0.75, 0.0, 0.1747], ["Si", 0.5, 0.75, 0.1747], ["Si", 0.75, 0.5, 0.1747], ["Si", 0.125, 0.125, 0.1311], ["Si", 0.375, 0.375, 0.1311], ["Si", 0.125, 0.625, 0.1311], ["Si", 0.375, 0.875, 0.1311], ["Si", 0.625, 0.125, 0.1311], ["Si", 0.875, 0.375, 0.1311], ["Si", 0.625, 0.625, 0.1311], ["Si", 0.875, 0.875, 0.1311], ["Si", 0.0007, 0.0015, 0.0845], ["Si", 0.2421, 0.2566, 0.0872], ["Si", 0.9926, 0.5048, 0.0861], ["Si", 0.2487, 0.7507, 0.0864], ["Si", 0.5002, 0.9994, 0.0902], ["Si", 0.7555, 0.2447, 0.0876], ["Si", 0.4943, 0.505, 0.0861], ["Si", 0.7498, 0.748, 0.0869], ["Si", 0.1153, 0.3807, 0.0416], ["Si", 0.3737, 0.1272, 0.0499], ["Si", 0.1312, 0.8794, 0.0406], ["Si", 0.3603, 0.622, 0.039], ["Si", 0.6291, 0.3762, 0.0486], ["Si", 0.8713, 0.1188, 0.0376], ["Si", 0.6201, 0.8724, 0.0464], ["Si", 0.8667, 0.6274, 0.0388], ["Si", 0.9744, 0.2737, 0.9972], ["Si", 0.286, 0.9926, 0.0011], ["Si", 0.0104, 0.746, 0.9982], ["Si", 0.2064, 0.5244, 0.9932], ["Si", 0.5181, 0.2338, 0.0104], ["Si", 0.71, 0.0125, 0.9982], ["Si", 0.4775, 0.7695, 0.003], ["Si", 0.7553, 0.471, 0.9979], ["Mg", 0.4171, 0.5115, 0.5969], ["O", 0.7282, 0.4034, 0.7674], ["O", 0.5368, 0.7286, 0.9578], ["O", 0.5593, 0.7922, 0.541], ["Y", 0.9485, 0.7178, 0.6054], ["Mg", 0.2898, 0.5805, 0.7501], ["O", 0.4664, 0.3611, 0.7944], ["O", 0.8182, 0.6672, 0.8992], ["Mg", 0.8315, 0.5619, 0.8471], ["O", 0.9586, 0.81, 0.9549], ["Mg", 0.0988, 0.1925, 0.6913], ["O", 0.9727, 0.4699, 0.8875], ["Mg", 0.273, 0.4403, 0.6713], ["O", 0.4304, 0.6264, 0.8601], ["O", 0.5671, 0.2638, 0.7078], ["O", 0.2116, 0.5516, 0.8064], ["Y", 0.7748, 0.1816, 0.6866], ["O", 0.3209, 0.8521, 0.8208], ["O", 0.0457, 0.5963, 0.5591], ["O", 0.0914, 0.7444, 0.8698], ["Mg", 0.4512, 0.6937, 0.5068], ["Y", 0.3583, 0.4441, 0.8458], ["Mg", 0.1936, 0.7196, 0.6765], ["Mg", 0.8236, 0.3754, 0.9096], ["Y", 0.5196, 0.2307, 0.637], ["O", 0.7155, 0.2867, 0.6242], ["Y", 0.2284, 0.2306, 0.6013], ["O", 0.1358, 0.0451, 0.8722], ["O", 0.58, 0.5677, 0.6146], ["O", 0.4481, 0.0344, 0.7336], ["O", 0.1877, 0.3399, 0.8626], ["O", 0.6108, 0.1235, 0.9956], ["O", 0.1037, 0.0508, 0.7306], ["O", 0.3727, 0.3611, 0.6215], ["O", 0.2529, 0.2765, 0.6993], ["Mg", 0.1911, 0.5257, 0.5285], ["O", 0.3922, 0.8914, 0.9835], ["O", 0.874, 0.724, 0.7349], ["Mg", 0.3054, 0.9957, 0.8545], ["O", 0.7654, 0.712, 0.4787], ["Y", 0.4878, 0.9826, 0.5677], ["O", 0.8745, 0.3807, 0.4532], ["O", 0.7288, 0.2215, 0.9071], ["O", 0.4103, 0.7261, 0.7506], ["O", 0.5266, 0.1921, 0.5591], ["Y", 0.6172, 0.6314, 0.8997], ["Mg", 0.1699, 0.9232, 0.5285], ["O", 0.6812, 0.4805, 0.9525], ["O", 0.3037, 0.886, 0.57], ["Y", 0.9814, 0.0411, 0.5911], ["Y", 0.4803, 0.6705, 0.685], ["Mg", 0.0359, 0.6404, 0.7536], ["O", 0.3158, 0.8642, 0.6786], ["O", 0.6236, 0.1657, 0.817], ["O", 0.8052, 0.0581, 0.7449], ["O", 0.1003, 0.6318, 0.9787], ["O", 0.2841, 0.1986, 0.4833], ["Mg", 0.2362, 0.9585, 0.6296], ["O", 0.6527, 0.5907, 0.7119], ["Y", 0.9849, 0.9064, 0.7058], ["Y", 0.3861, 0.2264, 0.7433], ["O", 0.3485, 0.6038, 0.5474], ["Mg", 0.4644, 0.9713, 0.6713], ["O", 0.3833, 0.0796, 0.6244], ["O", 0.5093, 0.03, 0.4884], ["O", 0.7781, 0.7833, 0.6398], ["Y", 0.686, 0.0542, 0.8724], ["O", 0.8707, 0.3781, 0.981], ["Mg", 0.791, 0.6594, 0.6823], ["Mg", 0.109, 0.3781, 0.9159], ["Mg", 0.3651, 0.7415, 0.5949], ["O", 0.1521, 0.3525, 0.5418], ["O", 0.7951, 0.6983, 0.5568], ["Mg", 0.9971, 0.6545, 0.9113], ["O", 0.1604, 0.0828, 0.5572], ["O", 0.4112, 0.3653, 0.453], ["O", 0.7058, 0.9571, 0.9495], ["Mg", 0.7274, 0.9517, 0.6318], ["Y", 0.7309, 0.2222, 0.5532], ["O", 0.9383, 0.5249, 0.7922], ["Mg", 0.8073, 0.8379, 0.9158], ["Mg", 0.5913, 0.3339, 0.9197], ["O", 0.2506, 0.0721, 0.9582], ["O", 0.6933, 0.4488, 0.868], ["O", 0.7244, 0.9955, 0.5678], ["O", 0.4485, 0.3024, 0.8835], ["Y", 0.5137, 0.769, 0.8128], ["O", 0.0724, 0.8251, 0.6459], ["O", 0.1759, 0.7712, 0.484], ["O", 0.8976, 0.873, 0.4497], ["Y", 0.9775, 0.7131, 0.5058], ["Mg", 0.1154, 0.1917, 0.5115], ["Mg", 0.5171, 0.8993, 0.9277], ["O", 0.137, 0.7774, 0.7347], ["O", 0.5514, 0.555, 0.4811], ["Mg", 0.0928, 0.0778, 0.9301], ["Mg", 0.7267, 0.465, 0.6141], ["Mg", 0.4845, 0.2097, 0.4979], ["O", 0.8808, 0.5387, 0.6425], ["O", 0.8779, 0.0331, 0.6538], ["Mg", 0.0316, 0.9057, 0.8518], ["O", 0.0031, 0.8611, 0.5521], ["O", 0.0334, 0.236, 0.95], ["Mg", 0.727, 0.8496, 0.5287], ["Mg", 0.7647, 0.5814, 0.7629], ["O", 0.9324, 0.2088, 0.5562], ["O", 0.6789, 0.2447, 0.4811], ["O", 0.4517, 0.0454, 0.8911], ["O", 0.4677, 0.2878, 0.9659], ["Mg", 0.9696, 0.095, 0.7726], ["O", 0.0067, 0.2541, 0.8022], ["Y", 0.9815, 0.403, 0.5748], ["O", 0.0968, 0.3654, 0.6312], ["O", 0.1352, 0.5474, 0.7062], ["O", 0.5184, 0.8326, 0.6271], ["Mg", 0.0671, 0.4406, 0.8281], ["O", 0.0599, 0.0428, 0.4774], ["O", 0.3096, 0.1306, 0.809], ["O", 0.0546, 0.538, 0.4766], ["O", 0.2358, 0.4592, 0.9484], ["O", 0.7746, 0.4306, 0.5528], ["O", 0.9423, 0.2971, 0.7075], ["O", 0.6289, 0.9211, 0.7977], ["Mg", 0.4584, 0.186, 0.8373], ["Mg", 0.6439, 0.7277, 0.5978], ["O", 0.9897, 0.9243, 0.7918], ["Mg", 0.9002, 0.3547, 0.7658], ["O", 0.853, 0.9393, 0.8658], ["Mg", 0.5721, 0.4306, 0.7326], ["Mg", 0.7107, 0.5699, 0.5187], ["Mg", 0.007, 0.4439, 0.6766], ["Y", 0.8082, 0.8499, 0.7971], ["Y", 0.28, 0.9115, 0.7496], ["Mg", 0.1505, 0.1896, 0.8321], ["Mg", 0.6442, 0.346, 0.8179], ["Mg", 0.2431, 0.7029, 0.8425], ["O", 0.7101, 0.671, 0.8132], ["O", 0.3205, 0.6221, 0.6402], ["O", 0.6103, 0.8294, 0.8813], ["O", 0.4069, 0.4942, 0.7127], ["O", 0.6194, 0.0608, 0.6604], ["O", 0.3848, 0.8498, 0.4555], ["Mg", 0.3791, 0.1838, 0.9263], ["O", 0.12, 0.0962, 0.6389], ["Mg", 0.6211, 0.0634, 0.7619]]}, "definitions": "The barrier for holes is the channel's valence edge less the insulator's, and that for electrons is the insulator's conduction edge less the channel's. By our own rule, the glass's valence edge passes over one filled level for every 20 anions, which in oxides usually puts it 0.2 to 0.7 eV under the highest, and with nitrogen can put it further. Its conduction edge passes over up to as many empty levels that are spread over fewer than ten atoms.", "run_times": ["r²SCAN and HSE06 on the channel's crystal in our DFT code (8 atoms): 26 s on 16 vCPUs (Intel Xeon).", "melt, quench and vibrations of the glass with PET-MAD, 6 runs (116 atoms): 1,567 to 2,259 s each on 4 vCPUs (AMD EPYC).", "r²SCAN relaxation of the glass in our DFT code, 6 runs (116 atoms): 139 to 597 s each on 16 vCPUs (AMD EPYC, Intel Xeon).", "levels of the glass in our DFT code, once with HSE06 and twice with dielectric-dependent PBE0, 6 runs (116 atoms): 293 to 658 s each on 16 vCPUs (AMD EPYC, Intel Xeon).", "melt and quench of the insulator on the channel with PET-MAD, 10 runs (233 atoms): 1,091 to 3,109 s each on 16 vCPUs (AMD EPYC, Intel Xeon).", "r²SCAN relaxation of the stack in our DFT code, 10 runs (233 atoms): 112 to 345 s each on 16 vCPUs (AMD EPYC, Intel Xeon)."]}